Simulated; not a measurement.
{"material": "amorphous Sb₃₅Ge₂₅Se₄₀", "family": "selector and phase-change alloys", "design": {"base": "Ge", "second": "Se", "second_percent": 40, "third": "Sb", "third_percent": 35, "fourth": null, "fourth_percent": 0}, "nominal_atomic_percent": {"Ge": 25.0, "Sb": 35.0, "Se": 40.0}, "method": "One cell of this glass, which learned potentials quenched from the melt and DFT then relaxed. One cell's values scatter about the glass's. The melts were cooled under a load, which was chosen to bring six trial glasses near their measured densities. So fast a quench leaves more disorder than a real glass has, and the composition may really crystallise or unmix. VASP then calculated the cells in r²SCAN+rVV10 at one k-point, without spin. A learned potential proposes how the ions follow a strain or a field, and directions in which it slides are pinned. That can leave one cell's modulus a fifth too high. The moduli are Voigt's averages, an upper bound. Neighbours are counted within 0.4 Å of the sum of their covalent radii but not across four-membered rings, and their means are over the atoms. The mean bond length averages each kind of bond's median. The formation energy is from the elements' crystals and molecules, with no correction. The electrons' responses are plain r²SCAN's. The spectrum is of independent electrons on a finer mesh, with the empty bands raised by HSE06's shift. Tauc's line is fitted where α is 100,000 to 400,000 per cm. The index is at 1550 nm, from that spectrum alone. The index leaves out the defects' absorption, below the Tauc gap or under 0.25 eV in r²SCAN. A nearly gapless cell's index can be a fifth from the others'.", "check_against_measurements": {"summary": "Against measurements on chalcogenide films and glasses, this method's mean error, and its root-mean-square error in a change, were: density 3% low and 4% (32 cases, and 1 with no value); Young's modulus 14% low and 20% (32 cases); index 7% high and 11% (18 cases); dielectric constant κ 4% high and 24% (8 cases, and 2 with no value); Tauc gap 22% low and 29% (27 cases). Over amorphous materials of all sorts, they were 1% high and 2% for 50 bond lengths, and 1% high and 13% for 53 coordination numbers. Between like materials the Tauc gap did no better than predicting no change. There were too few cases to judge dielectric constant κ. No formation energy or thermal conductivity was compared.", "properties": {"density": {"bar": "met", "least_change_taken_as_resolved": "10%"}, "Young's modulus": {"bar": "missed, with an error in a change of 20%, against a bar of 13% and 44% for predicting no change", "least_change_taken_as_resolved": "22%"}, "refractive index": {"bar": "missed, with an error in a change of 11%, against a bar of 3.5% and 22% for predicting no change", "least_change_taken_as_resolved": "13%"}, "mean bond length": {"bar": "missed, with an error in a change of 2.7% among films, against a bar of 2% and 22% for predicting no change", "least_change_taken_as_resolved": "4%"}, "mean coordination number": {"bar": "missed, with an error in a change of 13% (15% among films), against a bar of 10% and 69% for predicting no change", "least_change_taken_as_resolved": "17%"}}, "failed": {"Tauc gap, between like materials": "an error in a change of 29%, against a bar of 9% and 24% for predicting no change"}}, "atoms_in_the_cell": {"Ge": 26, "Sb": 36, "Se": 41}, "density_g_per_cm3": 5.177, "youngs_modulus_gpa": 25.12, "mean_coordination": 2.913, "mean_bond_length_angstrom": 2.611, "formation_energy_ev_per_atom": -0.052, "refractive_index": 4.159, "tauc_gap_ev": 0.759, "bulk_modulus_gpa": 20.191, "shear_modulus_gpa": 9.717, "hse06_gap_between_levels_at_gamma_ev": 0.635, "failures": ["It gave no response to a field. Its ε∞ was very uneven or far too large, as a level in the gap can make it, and is left out."], "structure_from_the_learned_potential": {"cubic_cell_side_angstrom": 14.461, "positions_angstrom": {"Ge": [[9.682, 6.357, 8.8], [1.501, 2.198, 13.609], [8.413, 4.307, 9.275], [13.27, 2.249, 1.842], [0.936, 6.521, 7.438], [6.252, 2.088, 6.851], [7.399, 8.664, 0.086], [13.461, 13.613, 13.66], [1.486, 4.71, 5.815], [9.278, 6.237, 1.779], [12.918, 12.486, 3.539], [8.418, 3.225, 7.027], [1.985, 9.262, 13.917], [2.074, 12.969, 13.57], [4.635, 14.231, 9.238], [4.288, 3.335, 2.238], [10.303, 3.502, 3.603], [8.864, 11.52, 4.803], [0.932, 8.691, 6.303], [7.884, 9.561, 10.849], [11.23, 8.769, 4.34], [7.082, 11.456, 9.429], [9.959, 8.244, 10.418], [13.741, 1.421, 12.769], [9.055, 9.567, 1.932], [6.701, 6.087, 2.105]], "Sb": [[4.62, 6.381, 4.982], [3.126, 3.776, 9.588], [3.359, 13.117, 2.576], [6.816, 2.276, 12.186], [5.817, 7.21, 8.576], [12.377, 13.299, 7.525], [11.029, 8.288, 12.907], [12.697, 1.864, 10.354], [14.317, 10.815, 7.593], [6.39, 14.371, 5.306], [13.407, 9.375, 9.934], [10.399, 1.44, 6.883], [9.67, 14.221, 10.41], [13.338, 6.516, 9.071], [6.708, 2.786, 0.672], [12.596, 4.71, 3.01], [11.246, 6.058, 6.592], [11.03, 12.539, 13.925], [8.883, 5.114, 5.197], [14.035, 3.1, 4.916], [3.68, 3.351, 6.823], [7.798, 14.043, 12.651], [1.444, 9.595, 2.884], [2.085, 1.054, 6.16], [6.252, 11.516, 1.473], [3.744, 9.627, 8.359], [3.659, 0.665, 12.898], [0.179, 4.018, 9.904], [3.64, 13.234, 6.972], [12.414, 3.492, 7.236], [3.353, 6.691, 12.22], [1.314, 4.594, 12.448], [4.02, 1.04, 4.011], [13.627, 5.384, 14.172], [2.065, 11.911, 9.006], [10.323, 0.856, 4.057]], "Se": [[8.7, 12.835, 8.411], [9.308, 3.788, 1.347], [0.819, 11.748, 4.192], [8.546, 9.072, 4.276], [1.187, 2.975, 1.392], [6.421, 1.317, 9.122], [8.142, 7.697, 7.563], [8.223, 10.473, 13.034], [5.726, 5.145, 0.084], [11.403, 9.254, 1.894], [11.395, 11.171, 5.156], [0.333, 12.392, 12.058], [14.206, 8.19, 4.275], [9.948, 0.424, 13.995], [1.685, 8.606, 11.648], [3.188, 7.386, 0.266], [2.442, 5.639, 3.81], [8.789, 12.03, 2.241], [11.208, 12.31, 11.323], [3.225, 9.202, 5.776], [0.658, 13.589, 0.956], [8.956, 6.823, 13.742], [12.286, 6.17, 12.103], [9.115, 3.265, 11.305], [2.763, 0.792, 10.428], [5.422, 13.924, 0.984], [7.791, 1.079, 3.455], [12.373, 3.031, 13.981], [6.011, 4.32, 3.783], [6.118, 4.877, 9.695], [5.952, 10.729, 7.459], [11.085, 9.597, 8.802], [5.041, 11.467, 3.746], [5.413, 12.586, 10.801], [5.798, 8.42, 10.95], [2.778, 6.411, 9.024], [14.461, 9.637, 0.667], [3.514, 11.09, 14.008], [13.365, 14.19, 5.318], [14.114, 0.292, 8.844], [5.345, 7.853, 2.979]]}}, "structure_relaxed_by_dft": {"cubic_cell_side_angstrom": 14.502, "positions_angstrom": {"Ge": [[9.636, 6.436, 8.841], [1.51, 2.084, 13.764], [8.408, 4.349, 9.25], [13.352, 2.139, 2.019], [1.055, 6.607, 7.677], [6.158, 2.188, 6.749], [7.442, 8.762, 0.107], [13.491, 13.613, 13.681], [1.444, 4.732, 6.125], [9.451, 6.509, 1.938], [13.066, 12.495, 3.5], [8.308, 3.42, 6.91], [1.997, 9.244, 13.974], [2.079, 12.936, 13.565], [4.711, 14.14, 9.164], [4.441, 3.635, 1.182], [10.422, 3.688, 3.732], [9.054, 11.817, 4.694], [1.024, 8.705, 6.388], [7.874, 9.535, 10.936], [11.25, 8.814, 4.199], [7.128, 11.398, 9.446], [9.976, 8.289, 10.469], [13.816, 1.383, 12.843], [9.048, 9.763, 1.923], [6.853, 6.067, 2.111]], "Sb": [[4.673, 6.064, 4.872], [3.252, 3.272, 9.964], [3.232, 13.179, 2.61], [6.75, 2.241, 12.077], [5.758, 7.16, 8.718], [12.455, 13.486, 7.564], [11.223, 8.354, 12.933], [12.782, 1.963, 10.475], [14.247, 10.886, 7.465], [6.207, 0.008, 5.155], [13.266, 9.433, 9.788], [10.179, 1.475, 7.007], [9.692, 14.222, 10.354], [13.348, 6.614, 9.053], [6.944, 2.787, 0.409], [12.903, 4.589, 3.304], [11.242, 6.235, 6.7], [11.021, 12.593, 13.882], [8.827, 5.344, 5.121], [14.035, 3.021, 5.405], [3.542, 3.176, 7.12], [7.81, 14.099, 12.602], [1.544, 9.542, 2.967], [2.064, 0.882, 6.223], [6.178, 11.693, 1.342], [3.772, 9.554, 8.371], [3.67, 0.573, 12.938], [0.328, 3.997, 10.013], [3.678, 13.094, 6.947], [12.146, 3.588, 7.501], [3.305, 6.631, 12.26], [1.284, 4.503, 12.626], [3.824, 1.159, 3.931], [13.612, 5.29, 14.367], [2.008, 11.841, 8.938], [10.267, 0.992, 4.145]], "Se": [[8.646, 12.841, 8.379], [9.914, 4.198, 1.403], [0.964, 11.768, 4.225], [8.558, 9.357, 4.294], [1.213, 2.874, 1.509], [6.403, 1.273, 8.974], [8.044, 7.832, 7.678], [8.234, 10.556, 13.076], [5.997, 5.244, 14.384], [11.41, 9.516, 1.771], [11.542, 11.187, 5.092], [0.316, 12.387, 12.063], [14.289, 8.176, 4.321], [9.993, 0.478, 13.864], [1.584, 8.519, 11.74], [3.282, 7.45, 0.294], [2.295, 5.473, 4.014], [8.756, 12.225, 2.071], [11.196, 12.263, 11.292], [3.357, 9.074, 5.802], [0.669, 13.516, 0.932], [9.109, 7.021, 13.883], [12.329, 6.111, 12.247], [9.128, 3.195, 11.218], [2.747, 0.584, 10.375], [5.333, 14.129, 1.003], [7.756, 1.147, 3.404], [12.414, 2.93, 14.175], [5.85, 4.145, 3.336], [6.188, 4.902, 9.909], [5.95, 10.728, 7.479], [10.889, 9.721, 8.77], [4.996, 11.502, 3.627], [5.5, 12.594, 10.825], [5.74, 8.466, 11.081], [2.798, 6.2, 9.324], [0.068, 9.64, 0.776], [3.543, 11.081, 13.968], [13.293, 14.281, 5.227], [14.182, 0.349, 8.944], [5.376, 7.736, 3.048]]}}, "run_times": ["melt and quench on a learned NEP in LAMMPS, and an anneal on PET-MAD-S 1.6, 6 runs (97 to 103 atoms): 1,069 to 1,158 s each on 4 vCPUs (AMD EPYC).", "r²SCAN+rVV10 relaxation in VASP, 6 runs (97 to 103 atoms): 406 to 969 s each on 16 vCPUs (AMD EPYC, Intel Xeon).", "r²SCAN response to a field in VASP, with no result, 2 runs: 145 to 5,416 s each on 16 vCPUs (Intel Xeon).", "r²SCAN+rVV10 elastic constants in VASP, 6 runs (97 to 103 atoms): 554 to 1,429 s each on 16 vCPUs (AMD EPYC, Intel Xeon).", "HSE06 levels in VASP, 4 runs (97 to 103 atoms): 136 to 205 s each on 16 vCPUs (AMD EPYC, Intel Xeon).", "r²SCAN optical spectrum in VASP, 4 runs (97 to 103 atoms): 341 to 523 s each on 16 vCPUs (AMD EPYC, Intel Xeon).", "r²SCAN response to a field in VASP, 2 runs (103 atoms): 1,503 to 2,005 s each on 16 vCPUs (AMD EPYC).", "r²SCAN+rVV10 force constants in VASP, 2 runs (103 atoms): 646 to 710 s each on 16 vCPUs (AMD EPYC)."]}